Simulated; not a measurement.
{"formula": "C9H11Cl3N2O5", "space_group": "P-1", "property": "band gap", "method": {"name": "HSE06, without phonons or spin–orbit coupling, but for the values that name the coupling", "program": "dft", "known_error": ""}, "notes": ["Coordinates of k are in the reciprocal axes of the conventional cell."], "values": {"band_gap_eV": 3.83, "gap_type": "direct", "valence_top_at": "zone-boundary point k = (0, 0.5, 0)", "conduction_bottom_at": "zone-boundary point k = (0, 0.5, 0)", "least_direct_gap_eV": 3.83, "band_gap_with_spin_orbit_eV": 3.83}, "structure": {"cell": {"a": 6.7, "b": 8.074, "c": 12.219, "alpha": 101.8, "beta": 94.19, "gamma": 96.4}, "sites": [["C", "2i", 0.0943, 0.1788, 0.1716], ["C", "2i", 0.2392, 0.0832, 0.5218], ["C", "2i", 0.2517, 0.2015, 0.0848], ["C", "2i", 0.2587, 0.2453, 0.5893], ["C", "2i", 0.2991, 0.9509, 0.5679], ["C", "2i", 0.337, 0.2775, 0.7019], ["C", "2i", 0.3462, 0.4508, 0.7755], ["C", "2i", 0.3818, 0.9772, 0.6784], ["C", "2i", 0.3993, 0.1407, 0.7434], ["H", "2i", 0.057, 0.6662, 0.0571], ["H", "2i", 0.1616, 0.5055, 0.0693], ["H", "2i", 0.179, 0.0582, 0.4347], ["H", "2i", 0.2136, 0.3504, 0.5547], ["H", "2i", 0.2183, 0.4542, 0.8264], ["H", "2i", 0.3363, 0.5468, 0.7251], ["H", "2i", 0.3838, 0.2219, 0.9149], ["H", "2i", 0.3798, 0.7446, 0.1251], ["H", "2i", 0.4304, 0.8729, 0.7121], ["H", "2i", 0.4813, 0.9419, 0.12], ["H", "2i", 0.5158, 0.5134, 0.1672], ["O", "2i", 0.1559, 0.6249, 0.1036], ["O", "2i", 0.2068, 0.2902, 0.0152], ["O", "2i", 0.2192, 0.7599, 0.3981], ["O", "2i", 0.3124, 0.6611, 0.5432], ["O", "2i", 0.4085, 0.1361, 0.094], ["N", "2i", 0.2756, 0.7787, 0.4982], ["N", "2i", 0.4837, 0.1708, 0.8598], ["Cl", "2i", 0.1068, 0.9857, 0.2182], ["Cl", "2i", 0.1568, 0.3564, 0.2875], ["Cl", "2i", 0.1557, 0.8234, 0.8882]], "relaxed_in": "r²SCAN+rVV10", "starting_structure": "a measured one from the Crystallography Open Database"}, "ground_state": {"method": "r²SCAN+rVV10", "program": "dft", "energy_above_hull_meV_per_atom": 343, "band_gap_eV": 2.96, "magnetic_order": "none"}, "notes_on_the_results": {"notes": ["Spin–orbit coupling doesn't change the gap in r²SCAN on this structure, and so is taken not to change HSE06's.", "The remaining notes are on the crystal's structure and ground state.", "Its volume ends 7% smaller than in the measured structure from which it began. The calculation leaves out thermal and zero-point expansion."]}, "run_times": {"this_property": ["HSE06 single point with band energies (60 atoms, 18 k-points, bands at 6 k-points): 2.0 min on 32 vCPUs (Intel Xeon).", "r²SCAN single point, 2 runs (60 atoms): 7 s (18 k-points) and 15 s (72 k-points) on 16 vCPUs (AMD EPYC).", "r²SCAN single point with band energies, 3 runs (60 atoms, 18 k-points): from 18 s (bands at 39 k-points) to 31 s (bands at 15 k-points) on 16 vCPUs, summing to 70 s.", "r²SCAN+SOC single point with band energies (60 atoms, 18 k-points, with a search for the band edges over many further k-points): 29 s on 16 vCPUs (AMD EPYC).", "Together these used 98 vCPU-minutes.", "Of these, the runs added for a study of the band edges with spin–orbit coupling (methods run: r²SCAN, r²SCAN+SOC) used 32 vCPU-minutes.", "A calculation may also rest on runs that weren't added for it."]}}